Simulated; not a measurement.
{"formula": "La2Ge2Si", "space_group": "C2/m", "property": "Bader charges", "method": {"name": "r²SCAN, with Bader's analysis of the density", "program": "our DFT code", "known_error": "In our tests on over 100 crystals, our DFT code's and VASP's mean charges of an element differed by 0.01 e in the median, and by about 0.3 e at most, in perchlorates, where our DFT code's match a calculation with all the electrons."}, "notes": ["Sites are numbered by element in the order of the structure's list, and are given only where an element's atoms differ by 0.05 e or more.", "A Bader charge is not an oxidation state: in a salt it's usually smaller, and in an alloy it also counts how the atoms share the space.", "Our own script averages the atoms' charges, and gives any maximum of the density on a bond between two like atoms of a non-metal or metalloid to those atoms.", "Electrons between the atoms, as in an electride, count as an atom's unless the density has a maximum there."], "values": {"mean_charges_e": {"La": 1.39, "Ge": -1.09, "Si": -0.61}, "charges_of_unlike_sites_e": {"La1": 1.34, "La2": 1.45, "Ge1": -0.84, "Ge2": -1.33}, "mean_basin_volumes_Å3": {"La": 23.9, "Ge": 26.9, "Si": 22.1}}, "structure": {"cell": {"a": 11.35, "b": 4.325, "c": 10.781, "beta": 110.82}, "sites": [["La", "4i", 0.0889, 0, 0.4016], ["La", "4i", 0.3005, 0, 0.8609], ["Ge", "4i", 0.0511, 0, 0.9147], ["Ge", "4i", 0.3456, 0, 0.3596], ["Si", "4i", 0.4452, 0, 0.1959]], "relaxed_in": "r²SCAN", "starting_structure": "a calculated one from the Alexandria database"}, "ground_state": {"method": "r²SCAN", "program": "our DFT code", "energy_above_hull_meV_per_atom": 38, "magnetic_order": "none"}, "run_times": {"this_property": ["Our DFT code, r²SCAN single point with Bader charges (10 atoms, 400 k-points): 21 s on 16 vCPUs (Intel Xeon)."]}}